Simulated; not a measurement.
{"formula": "RhAg2Zn3", "space_group": "Cmmm", "property": "electric field gradients and quadrupole couplings", "method": {"name": "r²SCAN", "program": "dft", "known_error": "In our tests on 74 crystals, 83 quadrupole couplings of various elements lay typically 10% from the measured ones, and within 25% four times in five, though small ones can be far off."}, "notes": ["The gradients are for atoms at rest. Vzz is the tensor's principal value of largest size. A coupling is the size of eQVzz/h, for the isotope's tabulated quadrupole moment Q (Stone, IAEA, INDC(NDS)-0833, 2021). A site's number counts its element's sites in the structure's order."], "caution": "Some of these results are doubtful; see the notes after them.", "structure": {"cell": {"a": 4.093, "b": 12.304, "c": 7.047}, "sites": [["Rh", "4i", 0, 0.3378, 0], ["Ag", "2a", 0, 0, 0], ["Ag", "2d", 0, 0, 0.5], ["Ag", "4j", 0, 0.3353, 0.5], ["Zn", "4l", 0, 0.5, 0.2389], ["Zn", "8n", 0, 0.1736, 0.2299]], "relaxed_in": "r²SCAN", "starting_structure": "a calculated one from the Alexandria database"}, "values": {"sites": {"Rh": {"Vzz_1e21_V_per_m2": 4.03, "asymmetry": 0.09}, "Ag1": {"Vzz_1e21_V_per_m2": 9.15, "asymmetry": 0.2}, "Ag2": {"Vzz_1e21_V_per_m2": 4.72, "asymmetry": 0.15}, "Ag3": {"Vzz_1e21_V_per_m2": 1.79, "asymmetry": 0.52}, "Zn1": {"Vzz_1e21_V_per_m2": 2.81, "asymmetry": 0.1, "Vzz_axis": "along a", "isotope": "67Zn", "quadrupole_coupling_size_MHz": 8.29, "highest_NQR_line_MHz": 2.48}, "Zn2": {"Vzz_1e21_V_per_m2": 1.49, "asymmetry": 0.12, "Vzz_axis": "towards a neighbouring Ag", "isotope": "67Zn", "quadrupole_coupling_size_MHz": 4.39, "highest_NQR_line_MHz": 1.31}}}, "ground_state": {"method": "r²SCAN", "program": "dft", "energy_above_hull_meV_per_atom": 67, "magnetic_order": "none"}, "notes_on_the_results": {"notes": ["At Rh, Ag1, Ag2 and Ag3, a coarser mesh of k-points may change the gradient by up to a quarter, or by 0.04 × 10²¹ V/m² where it is small."]}, "run_times": {"this_property": ["r²SCAN single point with electric field gradients (12 atoms, 1,120 k-points): 20 s on 16 vCPUs (AMD EPYC).", "r²SCAN single point with electric field gradients (12 atoms, 480 k-points): 80 s on 4 vCPUs (Intel Xeon).", "Together these used 11 vCPU-minutes."]}}